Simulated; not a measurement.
{"formula": "SrB2Br8", "space_group": "C2/c", "property": "electric field gradients and quadrupole couplings", "method": {"name": "r²SCAN+rVV10", "program": "dft", "known_error": "In our tests on 74 crystals, 83 quadrupole couplings of various elements lay typically 10% from the measured ones, and within 25% four times in five, though small ones can be far off."}, "notes": ["The gradients are for atoms at rest. Vzz is the tensor's principal value of largest size. A coupling is the size of eQVzz/h, for the isotope's tabulated quadrupole moment Q (Stone, IAEA, INDC(NDS)-0833, 2021). A site's number counts its element's sites in the structure's order.", "The remaining notes are on the crystal's structure and ground state.", "The gap of a halide in r²SCAN+rVV10 is typically 25 to 35% too narrow, by our tests."], "values": {"sites": {"Sr": {"Vzz_1e21_V_per_m2": 1.81, "asymmetry": 0.63, "isotope": "87Sr", "quadrupole_coupling_size_MHz": 13.4, "highest_NQR_line_MHz": 2.15}, "B": {"Vzz_1e21_V_per_m2": -0.65, "asymmetry": 0.62, "isotope": "11B", "quadrupole_coupling_size_MHz": 0.638, "highest_NQR_line_MHz": 0.339}, "Br1": {"Vzz_1e21_V_per_m2": 38.9, "asymmetry": 0.21, "Vzz_axis": "towards a neighbouring B", "isotope": "79Br", "quadrupole_coupling_size_MHz": 291, "highest_NQR_line_MHz": 146}, "Br2": {"Vzz_1e21_V_per_m2": 52.8, "asymmetry": 0.06, "Vzz_axis": "towards a neighbouring B", "isotope": "79Br", "quadrupole_coupling_size_MHz": 394, "highest_NQR_line_MHz": 197}, "Br3": {"Vzz_1e21_V_per_m2": 43.5, "asymmetry": 0.27, "Vzz_axis": "towards a neighbouring B", "isotope": "79Br", "quadrupole_coupling_size_MHz": 325, "highest_NQR_line_MHz": 164}, "Br4": {"Vzz_1e21_V_per_m2": 45.7, "asymmetry": 0.29, "Vzz_axis": "towards a neighbouring B", "isotope": "79Br", "quadrupole_coupling_size_MHz": 341, "highest_NQR_line_MHz": 173}}}, "structure": {"cell": {"a": 16.561, "b": 9.519, "c": 10.254, "beta": 126.76}, "sites": [["Sr", "4e", 0, 0.0359, 0.25], ["B", "8f", 0.1008, 0.2592, 0.0623], ["Br", "8f", 0.049, 0.1906, 0.5791], ["Br", "8f", 0.1102, 0.4442, -0.0099], ["Br", "8f", 0.1481, 0.2639, 0.2977], ["Br", "8f", 0.1855, 0.1135, 0.0489]], "relaxed_in": "r²SCAN+rVV10", "starting_structure": "a calculated one from the Alexandria database"}, "ground_state": {"method": "r²SCAN+rVV10", "program": "dft", "energy_above_hull_meV_per_atom": 28, "magnetic_order": "none"}, "notes_on_the_results": {"notes": ["By Löwdin's projections, Br2's p orbital along the axis of Vzz holds 1.37 electrons, and the two across it 1.90 each on average; Br3's p orbital along the axis of Vzz holds 1.42 electrons, and the two across it 1.88 each on average; Br4's p orbital along the axis of Vzz holds 1.41 electrons, and the two across it 1.88 each on average. These counts move charge from anions to cations, so they compare only between sites with like neighbours, and to about 0.03 electron. In our tests such counts followed large changes of a gradient, but not always those of about 10%."]}, "run_times": {"this_property": ["r²SCAN+rVV10 single point with electric field gradients (22 atoms, 72 k-points): 14 s on 16 vCPUs (Intel Xeon).", "r²SCAN+rVV10 single point (22 atoms, 72 k-points): 25 s on 16 vCPUs (Intel Xeon).", "Together these used 10 vCPU-minutes."]}}